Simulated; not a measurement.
{"material": "amorphous HfSiO₄", "defect": "interstitial Au", "method": "These results are calculated by density functional theory, in the hybrid HSE06 unless a key names another functional. The film is modelled by 6 periodic cells, with no surface, which were chosen from 8 for a low energy, a wide gap and few dangling bonds. First the learned potential PET-MAD-S 1.6 quenched them from the melt at about 70 K/ps, with springs to keep hot anions from pairing. r²SCAN then aged each by keeping whichever of over 100 local disturbances lowered it, and r²SCAN+rVV10 relaxed it to zero stress. Plain r²SCAN then relaxed its atoms once more. Each site is a random hollow of a cell. The film only relaxes about the defect, and isn't melted or annealed with it, so an impurity that was there during growth may be bonded otherwise. The search can move the defect by a bond or more, and to another place at each charge. Our plane-wave PAW DFT code relaxed each charge at fixed volume and spin, first in r²SCAN (500 eV) from distorted starts and from the neighbouring charges' structures, and then in HSE06 (450 eV) from the best of those, at Γ. Spin–orbit coupling and zero-point motion are left out. Charged cells have Kumagai and Oba's correction, and vertical levels that of Gake et al., both in our own code, with the film's dielectric constants from perturbation theory in r²SCAN, at Γ in one to three of its cells.", "known_error": "In our tests, mostly on vacancies, H and main-group guests in oxides and nitrides, a site's thermodynamic level in HSE06 moved by 0.05 eV in VASP at the same structures (root mean square), by 0.2 in a cell four times as large, and by 0.2 with 60% more starts, which moved a mean of six sites by 0.1. Most hardly moved, and a few by 1 eV or more. Those starts moved HSE06's vertical levels by 0.4 eV, and formation energies in both HSE06 and r²SCAN by 0.2, apart from two sites in Si₃N₄. Where we compared them, HSE06's gaps of such cells lay from about 1.5 eV under measured ones (SiO₂ and AlN) to about 1 over (Nb₂O₅), so whether a level near an edge is in a real film's gap isn't settled.", "check_against_measurements": "In HSE06, eleven vertical levels in amorphous oxides were 0.9 eV from measured absorption, photoemission and detrapping energies (root mean square), which misses our bar of 0.6, though an absorption also has the attraction that these leave out. The error in a change was 1.2 eV, against 2.1 for predicting none. HSE06's thermodynamic levels in two silicate glasses failed against redox potentials in melts: under 80% of pairs were in order, and changes were worse than predicting none. A melt compensates each charge and these cells don't, and the errors follow the defect's charge, by about 1 eV for each unit.", "definitions": "A level is the Fermi level at which two relaxed charges are equal in energy, whatever barrier lies between them. A vertical level keeps the atoms of its first charge, and has no attraction between electron and hole. Each method's edges are its own highest filled and lowest empty levels of the same cell with nothing added. They can be tail states, and they and the film's own traps can lie on the miscoordinated atoms that a fast quench leaves. U is the level at which a charge gains an electron less that at which it loses one. It is given only at sites where every carrier is on or beside the defect, and the spin on the Au changes in both steps with no bond between anions made or broken, so its mean needn't be the difference of the mean levels. A carrier counts as spread if under about half of it lies in a sphere of 15 atoms' volume. So small a cell can't hold a shallow, hydrogen-like state. A state with no unpaired electron is spin-restricted. Each method has its own state of each charge, which is the lowest that it found, except that one with a spread carrier has to be 0.7 eV lower to count, and one with a carrier trapped elsewhere 0.5 eV. Charges that weren't tried can be lower, as the film itself can trap further carriers. A bond is any contact within 0.45 Å of the covalent radii's sum that no third atom bridges at over 80°. Formation energies have the Fermi level at the method's own valence edge, and exchange atoms with fcc Au. They leave out what the glass itself gained, where undoing the defect shows a gain. If the Au held all the change, its formal valence would be the charge. An atom's spin or share is that in its Voronoi cell.", "charges_tried": ["+3", "+2", "+1", "0", "−1"], "site": "2 of 6", "place_angstrom": [7.14, 9.37, 2.77], "the_host_cells_atoms_by_number_of_bonds_in_r2scan": {"Hf": {"5": 3, "6": 8, "7": 5, "8": 2}, "O": {"2": 35, "3": 32, "4": 5}, "Si": {"4": 18}}, "structure_before_relaxing_made_from_the_r2scan_host": {"lattice_angstrom": [[11.216, -0.168, -0.146], [-0.168, 11.274, -0.493], [-0.139, -0.49, 11.715]], "positions_angstrom": {"Hf1": [1.93, 1.25, 8.39], "Hf2": [2.91, 9.06, 1.54], "Hf3": [10.09, 8.39, 4.92], "Hf4": [0.16, 4.84, 1.02], "Hf5": [9.53, 5.81, 10.0], "Hf6": [2.87, 10.13, 9.76], "Hf7": [6.29, 4.38, 2.33], "Hf8": [3.73, 6.86, 9.02], "Hf9": [10.75, 9.46, 1.72], "Hf10": [5.75, 0.67, 1.84], "Hf11": [1.45, 8.65, 7.02], "Hf12": [9.83, 2.53, 3.53], "Hf13": [9.43, 9.12, 8.58], "Hf14": [6.83, 5.53, 8.17], "Hf15": [1.08, 7.36, 10.75], "Hf16": [6.08, 7.21, 0.32], "Hf17": [0.97, 0.13, 5.03], "Hf18": [6.47, 8.53, 9.3], "O19": [9.74, 5.62, 2.14], "O20": [7.27, 0.01, 6.18], "O21": [1.06, 9.47, 5.3], "O22": [1.35, 10.7, 2.19], "O23": [5.61, 6.73, 10.04], "O24": [9.31, 8.12, 2.23], "O25": [11.22, 6.27, -0.28], "O26": [7.49, 9.39, 7.6], "O27": [4.58, 8.04, 1.12], "O28": [2.6, 1.83, 1.89], "O29": [9.45, 2.21, 8.17], "O30": [4.78, 4.81, 3.42], "O31": [7.71, 4.03, 3.76], "O32": [6.89, 4.81, 6.34], "O33": [3.09, 2.79, 7.92], "O34": [0.94, 1.02, 6.74], "O35": [7.64, 3.45, 0.33], "O36": [2.51, 5.75, 4.5], "O37": [10.19, -0.3, 8.95], "O38": [7.93, 9.89, 9.94], "O39": [8.47, 1.25, 4.09], "O40": [7.17, 4.47, 9.86], "O41": [9.7, 3.88, 11.03], "O42": [3.83, 0.64, 9.33], "O43": [7.16, 6.43, 2.04], "O44": [5.62, 9.14, 5.75], "O45": [0.48, 1.97, 9.48], "O46": [6.55, 2.37, 5.43], "O47": [9.89, 2.95, 1.48], "O48": [4.76, 4.96, 8.35], "O49": [11.25, 4.01, 7.08], "O50": [0.69, 6.78, 6.68], "O51": [2.0, 0.77, -0.49], "O52": [8.05, 7.11, 8.97], "O53": [5.71, 2.35, 10.27], "O54": [11.26, 1.35, 3.76], "O55": [1.95, -0.84, 8.53], "O56": [7.51, 0.28, 1.08], "O57": [3.42, 7.96, 6.87], "O58": [9.55, 10.2, 0.39], "O59": [0.28, 7.05, 3.86], "O60": [8.51, 6.8, -0.02], "O61": [8.97, 4.82, 8.13], "O62": [2.76, 0.8, 4.42], "O63": [4.92, 6.66, 5.15], "O64": [4.0, 4.26, 5.93], "O65": [10.4, 7.92, 9.88], "O66": [4.52, 8.95, 9.31], "O67": [2.79, 6.28, 10.58], "O68": [2.41, 8.95, 11.32], "O69": [0.91, 8.43, 1.08], "O70": [9.02, 3.35, 5.86], "O71": [3.8, 10.9, 1.83], "O72": [0.2, 5.91, 9.16], "O73": [5.77, 7.29, 7.58], "O74": [6.1, 0.27, 3.76], "O75": [1.98, 8.13, 9.0], "O76": [10.45, 9.96, 3.64], "O77": [1.57, 5.7, 2.08], "O78": [9.32, 1.36, 10.7], "O79": [4.89, 0.57, -0.14], "O80": [2.42, 5.34, 7.86], "O81": [9.3, 6.49, 4.73], "O82": [10.82, 4.25, 3.93], "O83": [3.54, 2.85, -0.38], "O84": [6.97, 9.04, -0.13], "O85": [8.25, 8.99, 5.14], "O86": [5.72, 2.57, 1.97], "O87": [-0.79, 8.85, 7.06], "O88": [5.74, 5.06, 0.31], "O89": [2.63, 7.98, 3.17], "O90": [1.11, 3.29, 0.37], "Si91": [7.08, 0.92, 4.85], "Si92": [2.23, 2.15, 0.32], "Si93": [10.29, 5.73, 3.76], "Si94": [9.19, 3.06, 0.0], "Si95": [7.47, 3.69, 5.36], "Si96": [4.91, 7.8, 6.26], "Si97": [8.21, -0.95, 0.35], "Si98": [8.7, 6.79, 1.59], "Si99": [3.6, 4.21, 7.48], "Si100": [6.42, 3.61, 10.97], "Si101": [4.05, 5.35, 4.75], "Si102": [7.13, 9.71, 6.02], "Si103": [10.17, 1.27, 9.29], "Si104": [1.81, 6.64, 3.36], "Si105": [4.61, 1.87, -1.09], "Si106": [2.7, 0.56, 2.85], "Si107": [0.77, 5.55, 7.69], "Si108": [9.69, 3.58, 7.34], "Au109": [7.14, 9.37, 2.77]}}, "gap_in_hse06_ev": 6.01, "gap_in_r2scan_ev": 4.84, "levels": [{"charges": "+3/+2", "above_valence_edge_in_hse06_ev": 0.82, "below_conduction_edge_in_hse06_ev": 5.19, "above_valence_edge_in_r2scan_ev": 0.09}, {"charges": "+2/+1", "above_valence_edge_in_hse06_ev": 1.0, "below_conduction_edge_in_hse06_ev": 5.01, "above_valence_edge_in_r2scan_ev": 0.3}, {"charges": "+1/0", "above_valence_edge_in_hse06_ev": 3.6, "below_conduction_edge_in_hse06_ev": 2.41, "above_valence_edge_in_r2scan_ev": 2.73}, {"charges": "0/−1", "above_valence_edge_in_hse06_ev": 3.15, "below_conduction_edge_in_hse06_ev": 2.86, "above_valence_edge_in_r2scan_ev": 2.22}, {"charges": "+1/−1", "above_valence_edge_in_hse06_ev": 3.38, "below_conduction_edge_in_hse06_ev": 2.63, "above_valence_edge_in_r2scan_ev": 2.47}], "vertical_levels": [{"from_charge": "+3", "to_charge": "+2", "above_valence_edge_in_hse06_ev": 2.69, "below_conduction_edge_in_hse06_ev": 3.32}, {"from_charge": "+2", "to_charge": "+3", "above_valence_edge_in_hse06_ev": -0.81, "below_conduction_edge_in_hse06_ev": 6.82, "notes_on_hse06": ["Here it lies within the valence band."]}, {"from_charge": "+2", "to_charge": "+1", "above_valence_edge_in_hse06_ev": 3.0, "below_conduction_edge_in_hse06_ev": 3.01}, {"from_charge": "+1", "to_charge": "+2", "above_valence_edge_in_hse06_ev": -0.43, "below_conduction_edge_in_hse06_ev": 6.44, "notes_on_hse06": ["Here it lies within the valence band."]}, {"from_charge": "+1", "to_charge": "0", "above_valence_edge_in_hse06_ev": 5.57, "below_conduction_edge_in_hse06_ev": 0.44}, {"from_charge": "0", "to_charge": "+1", "above_valence_edge_in_hse06_ev": 1.8, "below_conduction_edge_in_hse06_ev": 4.21}, {"from_charge": "0", "to_charge": "−1", "above_valence_edge_in_hse06_ev": 4.6, "below_conduction_edge_in_hse06_ev": 1.41}, {"from_charge": "−1", "to_charge": "0", "above_valence_edge_in_hse06_ev": 1.61, "below_conduction_edge_in_hse06_ev": 4.4}], "u_by_charge_in_hse06_ev": {"+2": 0.17, "+1": 2.6, "0": -0.45}, "states_in_hse06": [{"charge": "+3", "unpaired_electrons": 0, "carriers": "on or beside the defect", "lowest_of_the_charges_tried_at_fermi_levels": "below 0.82 eV", "formation_energy_in_r2scan_ev": -0.51, "correction_included_in_hse06_ev": 2.36, "bonds_of_the_added_Au": "O at 1.98, O at 2.00, O at 2.02, O at 2.06 Å", "other_minima": [{"uncorrected_energy_over_this_in_hse06_ev": 0.76, "unpaired_electrons": 2, "carriers": "some trapped elsewhere in the film"}], "unpaired_electrons_tried_in_either_method": [0, 2], "starts": {"HSE06": 2, "r²SCAN": 22}, "largest_force_ev_per_angstrom": 0.039, "relaxed_positions_of_atoms_that_moved_over_0.15_angstrom": {"Hf3": [10.29, 8.41, 4.97], "Hf7": [6.26, 4.2, 2.36], "Hf9": [10.93, 9.58, 1.68], "Hf10": [5.94, 0.51, 1.65], "Hf16": [6.0, 6.94, 0.29], "Hf18": [6.41, 8.54, 9.06], "O19": [9.74, 5.81, 2.11], "O23": [5.66, 6.91, 10.07], "O24": [9.05, 8.26, 2.26], "O37": [10.03, -0.36, 9.12], "O38": [7.78, 9.52, 10.21], "O39": [8.61, 1.19, 4.12], "O40": [7.07, 4.58, 9.95], "O41": [9.59, 3.95, 11.12], "O46": [6.53, 2.27, 5.25], "O56": [7.74, 0.77, 0.79], "O58": [9.72, 10.44, 0.43], "O60": [8.32, 6.99, -0.01], "O71": [3.95, 10.89, 1.86], "O74": [6.54, -0.19, 3.72], "O84": [7.11, 9.72, 0.99], "O85": [8.22, 9.19, 4.82], "O86": [5.8, 2.31, 2.2], "O88": [5.58, 4.94, 0.33], "Si91": [7.22, 0.86, 4.85], "Si97": [8.35, -0.67, 0.49], "Si106": [2.86, 0.57, 2.86], "Au109": [7.66, 9.57, 2.88]}}, {"charge": "+2", "unpaired_electrons": 1, "carriers": "on or beside the defect", "lowest_of_the_charges_tried_at_fermi_levels": "above 0.82 eV and below 1.00 eV", "formation_energy_in_r2scan_ev": -0.42, "correction_included_in_hse06_ev": 1.25, "bonds_of_the_added_Au": "O at 2.19, O at 2.20, O at 2.20, O at 2.21 Å", "atoms_with_most_spin": [{"atom": "Au109", "spin": 0.56}, {"atom": "O84", "spin": 0.11, "from_the_added_atom_angstrom": 2.2, "bonds": "Si at 1.68, Au at 2.20, Hf at 2.23 Å"}, {"atom": "O24", "spin": 0.1, "from_the_added_atom_angstrom": 2.2, "bonds": "Si at 1.63, Hf at 2.16, Au at 2.20 Å"}], "other_minima": [{"uncorrected_energy_over_this_in_hse06_ev": 0.16, "unpaired_electrons": 1}], "unpaired_electrons_tried_in_either_method": [1], "starts": {"HSE06": 2, "r²SCAN": 17}, "largest_force_ev_per_angstrom": 0.029, "relaxed_positions_of_atoms_that_moved_over_0.15_angstrom": {"Hf3": [10.24, 8.37, 4.98], "Hf18": [6.39, 8.52, 9.04], "O23": [5.64, 6.93, 10.13], "O37": [10.05, -0.37, 9.09], "O38": [7.79, 9.48, 10.14], "O46": [6.52, 2.27, 5.23], "O56": [7.58, 0.44, 0.92], "O74": [6.41, -0.09, 3.66], "O84": [7.08, 9.18, 0.76], "O85": [8.24, 9.09, 4.94], "O86": [5.76, 2.46, 2.09], "Si97": [8.23, -0.95, 0.51], "Au109": [7.56, 9.44, 2.89]}}, {"charge": "+1", "unpaired_electrons": 0, "carriers": "on or beside the defect", "lowest_of_the_charges_tried_at_fermi_levels": "above 1.00 eV and below 3.38 eV", "formation_energy_in_r2scan_ev": -0.11, "correction_included_in_hse06_ev": 0.47, "bonds_of_the_added_Au": "O at 2.12, O at 2.15 Å", "unpaired_electrons_tried_in_either_method": [0, 2], "starts": {"HSE06": 1, "r²SCAN": 17}, "largest_force_ev_per_angstrom": 0.04, "relaxed_positions_of_atoms_that_moved_over_0.15_angstrom": {"Hf3": [10.25, 8.34, 5.04], "O24": [9.06, 8.22, 2.22], "O32": [6.83, 4.66, 6.36], "O46": [6.53, 2.24, 5.31], "O74": [6.37, -0.06, 3.7], "O85": [8.38, 8.97, 5.22], "O86": [5.73, 2.45, 2.09], "Au109": [7.51, 9.61, 2.79]}}, {"charge": "0", "unpaired_electrons": 1, "carriers": "on or beside the defect", "formation_energy_in_r2scan_ev": 2.62, "bonds_of_the_added_Au": "O at 2.41, Hf at 3.12 Å", "atoms_with_most_spin": [{"atom": "Au109", "spin": 0.52}], "unpaired_electrons_tried_in_either_method": [1], "starts": {"HSE06": 1, "r²SCAN": 19}, "largest_force_ev_per_angstrom": 0.042, "relaxed_positions_of_atoms_that_moved_over_0.15_angstrom": {"O27": [4.48, 7.94, 1.04], "Au109": [6.44, 9.29, 2.71]}}, {"charge": "−1", "unpaired_electrons": 0, "carriers": "on or beside the defect", "lowest_of_the_charges_tried_at_fermi_levels": "above 3.38 eV", "formation_energy_in_r2scan_ev": 4.84, "correction_included_in_hse06_ev": -0.14, "bonds_of_the_added_Au": "Hf at 2.82, Hf at 2.97, Hf at 3.03 Å", "unpaired_electrons_tried_in_either_method": [0], "starts": {"HSE06": 1, "r²SCAN": 12}, "largest_force_ev_per_angstrom": 0.038, "relaxed_positions_of_atoms_that_moved_over_0.15_angstrom": {"Hf2": [3.12, 8.93, 1.52], "O22": [1.14, 10.86, 2.18], "O27": [4.2, 7.44, 0.85], "O54": [11.14, 1.41, 3.91], "O67": [2.69, 6.19, 10.45], "O71": [3.66, 10.94, 1.75], "O74": [5.92, 0.42, 3.9], "O84": [6.93, 9.01, -0.3], "Au109": [5.98, 9.09, 2.53]}}]}